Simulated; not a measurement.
{"formula": "Y4Ti3SnO14", "space_group": "R-3m", "property": "orbital make-up of the electronic states", "method": {"name": "r²SCAN, with Löwdin's projections of the states", "program": "our DFT code", "known_error": "In our tests on 61 crystals, our DFT code and VASP agreed within 0.05 eV on a centre and 1 point on a share nine times in ten, but another choice of orbitals often changes a share by 10 to 60% of itself, and typically moves a centre by 0.1 eV, or by 0.3 for an early metal's d and 0.7 for a metal's p."}, "notes": ["Our DFT code projects the states on free atoms' orbitals, made orthogonal by Löwdin's method, and our own script averages over energy, so counts and shares are approximate.", "A shell's centre is the mean energy of the middle 80% of its filled states, over all its element's atoms, and its marks are the means around their 10% and 90% points. Its count includes its share of the bonds, so a formally empty shell has one too.", "What a shell has below the lowest energy that is counted, as in the 2s bands of N, O and F, is left out, so its count can be short.", "Energies are from the valence-band top, and states are counted down to −12 eV, or −17 for Sn 5s. A shell may have gaps between its marks, so its centre is a mean and needn't be a level. Weight in a distant band can pull a mark far out, and the centre too.", "The shares of the highest filled and the lowest empty state are means over any states that are degenerate with them. Those within 0.3 eV can differ, since a flatter band nearby can outweigh that state.", "The rest of the states lies in shells that aren't named, such as most elements' outer s, or in no orbital, as between the atoms. Most metals' empty p shells aren't projected on, so their neighbours' counts and shares take in part of that weight.", "The d shell of Y is wide enough to take in part of the neighbours' states, so its weight in the filled states can be too high.", "These states are calculated without spin–orbit coupling, which would split Sn 5p.", "The remaining notes are on the crystal's structure and ground state.", "In a wide-gap oxide of Ti, V, Nb, Ta, Mo or W, the gap in r²SCAN is typically 0 to 15% below the measured edge of absorption, by our tests."], "values": {"filled_shells": {"Y 4d": {"electrons_per_atom": 1.1, "centre_eV": -2.78, "lower_mark_eV": -4.1, "upper_mark_eV": -1.0}, "Ti 3d": {"electrons_per_atom": 1.9, "centre_eV": -3.04, "lower_mark_eV": -4.2, "upper_mark_eV": -1.3}, "Sn 5s": {"electrons_per_atom": 0.6, "centre_eV": -6.14, "lower_mark_eV": -6.4, "upper_mark_eV": -3.5}, "Sn 5p": {"electrons_per_atom": 0.9, "centre_eV": -3.84, "lower_mark_eV": -4.6, "upper_mark_eV": -1.5}, "O 2p": {"electrons_per_atom": 4.9, "centre_eV": -2.14, "lower_mark_eV": -4.0, "upper_mark_eV": -0.5}}, "shares_within_0.3_eV_of_the_valence_band_top_percent": {"O 2p": 95, "Y 4d": 2, "Ti 3d": 1, "the rest": 2}, "shares_within_0.3_eV_of_the_conduction_band_bottom_percent": {"Ti 3d": 85, "O 2p": 10, "Y 4d": 2, "Sn 5s": 1, "the rest": 2}, "shares_of_the_highest_filled_state_percent": {"O 2p": 97, "Y 4d": 2, "the rest": 1}, "shares_of_the_lowest_empty_state_percent": {"Ti 3d": 78, "O 2p": 12, "Sn 5s": 2, "Y 4d": 1, "the rest": 6}}, "structure": {"cell": {"a": 7.197, "c": 17.6}, "sites": [["Y", "3a", 0, 0, 0], ["Y", "9d", 0.5, 0, 0.5], ["Ti", "9e", 0.5, 0, 0], ["Sn", "3b", 0, 0, 0.5], ["O", "6c", 0, 0, 0.1241], ["O", "18h", 0.1353, 0.8647, 0.69], ["O", "18h", 0.1437, 0.8563, 0.4439]], "relaxed_in": "r²SCAN", "starting_structure": "a calculated one from the Materials Project"}, "ground_state": {"method": "r²SCAN", "program": "our DFT code", "energy_above_hull_meV_per_atom": 10, "magnetic_order": "none"}, "run_times": {"this_property": ["Our DFT code, r²SCAN single point with density of states (22 atoms, 5×5×5 k-mesh, 10×10×10 k-mesh for the density of states): 27 s on 16 vCPUs (AMD EPYC)."]}}